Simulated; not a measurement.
{"formula": "La2Ir3ZnSb4", "space_group": "P-4m2", "property": "Mössbauer parameters", "of": {"nucleus": "193Ir"}, "method": {"name": "r²SCAN", "program": "dft", "known_error": "These runs use's own PAW data, which differ from the ground state's."}, "notes": ["Spin–orbit coupling is left out, which can move the gradients at and beside Ir and Sb. In our tests it moved some heavy elements' by next to nothing, and Bi's in Bi₂Se₃ by over half."], "values": {"sites": {"Ir1": {"isomer_shift_mm_per_s": -1.02, "quadrupole_splitting_mm_per_s": -1.96, "Vzz_1e21_V_per_m2": -12.7, "asymmetry": 0, "Vzz_axis": "along c"}, "Ir2": {"isomer_shift_mm_per_s": -0.04, "quadrupole_splitting_mm_per_s": -1.32, "Vzz_1e21_V_per_m2": -8.57, "asymmetry": 0.1, "Vzz_axis": "along c (towards a neighbouring Sb)"}}, "mean_isomer_shift_mm_per_s": -0.37}, "structure": {"cell": {"a": 4.612, "c": 10.467}, "sites": [["La", "2g", 0, 0.5, 0.248], ["Ir", "1a", 0, 0, 0], ["Ir", "2g", 0, 0.5, 0.6186], ["Zn", "1b", 0.5, 0.5, 0], ["Sb", "1c", 0.5, 0.5, 0.5], ["Sb", "1d", 0, 0, 0.5], ["Sb", "2g", 0, 0.5, 0.867]], "relaxed_in": "r²SCAN", "starting_structure": "a calculated one from the Alexandria database"}, "ground_state": {"method": "r²SCAN", "program": "dft", "energy_above_hull_meV_per_atom": 89, "magnetic_order": "none"}, "notes_on_the_results": {"notes": ["The parameters are for atoms at rest. Velocities are for the γ ray of 73 keV. The splitting has the sign of eQVzz, for the ground level's tabulated quadrupole moment Q of +751 mb (Stone, IAEA, INDC(NDS)-0833, 2021). A site's number counts its element's sites in the structure's order.", "By Löwdin's projections in the DFT code, Ir1's d orbitals hold 8.35 electrons, and dxy + dx²−y² − (dxz + dyz)/2 − dz² is +0.05, with z along the axis of Vzz; Ir2's d orbitals hold 8.25 electrons, and dxy + dx²−y² − (dxz + dyz)/2 − dz² is −0.12, with z along the axis of Vzz. These counts move charge from anions to cations, so they compare only between sites with like neighbours, and to about 0.03 electron. A positive imbalance makes Vzz more positive, but uneven p orbitals, which aren't counted, often outweigh it.", "The isomer shift is against Ir metal, from the density at the nucleus by a straight line that is fitted to the measured shifts of 7 sites. So few sites make the known error itself unsure, and five of them are complex ions, which we calculated in salts of our own choice."]}, "run_times": {"this_property": ["r²SCAN single point with electric field gradients (10 atoms, 1,800 k-points): 1.9 min on 4 vCPUs (Intel Xeon).", "r²SCAN single point with electric field gradients on a coarser k-mesh as a check (10 atoms, 800 k-points): 2.1 min on 4 vCPUs (Intel Xeon).", "r²SCAN single point (10 atoms, 384 k-points): 42 s on 4 vCPUs (AMD EPYC).", "Together these used 19 vCPU-minutes."]}}